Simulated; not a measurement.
{"material": "TiGe₂ on N-terminated diamond(001)", "family": "contacts to diamond", "design": {"semiconductor": "diamond", "face": "(001)", "contact": "TiGe2", "termination": "N"}, "name": "TiGe₂ on N-terminated diamond(001)", "semiconductor": "diamond", "semiconductor_face": "(001)", "contact": "TiGe2", "contact_structure": "C54", "contact_space_group": "Fddd", "spin": "none, so any magnetic order is left out", "terminating_element": "N", "segregated_element": null, "method": "Periodic cells of alternating semiconductor and contact, each with two interfaces and its own orientation of the contact, which takes the strain. The learned potential PET-MAD chose each cell's endings and arrangement. Our DFT code then relaxed all but the semiconductor's middle in r²SCAN (PAW, 480 eV). A barrier joins r²SCAN's Fermi level to the bulk's HSE06 band edges through the electrostatic potential in that middle, with spin–orbit coupling in the valence edge. It and the interface energy are means of the cell's two interfaces. The interface energy is against the bulk semiconductor and the strained contact, whose strain energy is the learned potential's, at the chemical potentials given, which are in the middle of any range that is left free, and against the pure element for any added atoms. That with no reservoir has each cell at the potentials that favour it least, of those that the two crystals allow. A relaxation has settled once its forces are under 0.12 eV/Å and the next step promises under 0.03 eV, or once they are under 0.35 eV/Å and two steps have gained under 0.03 eV.", "check_against_measurements": {"summary": "This method failed its comparison with measurements on such contacts. Against published hole barriers of 38 contacts on bare or terminated diamond, it was 0.62 eV off (root mean square), and 0.31 eV too high on average. The difference between two contacts or terminations was 0.66 eV off, which ties with the 0.67 eV of predicting none. Compounds and interface energies are unchecked. That comparison came before terminated faces were made to keep their order, and a rerun of most of those cases was no better. The calculated gap is 5.30 eV, against a measured 5.47 (as quoted by Baumann and Nemanich, Journal of Applied Physics 83, 2072, 1998). So these values are this method's, and aren't known to be a real contact's.", "properties": {}}, "notes": ["every interface is clean and at 0 K; the search lets the outer 3 to 4 Å of each crystal mix, which for a reactive metal can take up most or all of the contact, as that may be only 11 Å thick", "the search is short and can miss the lowest arrangement, and the barriers have no image lowering or band bending", "the k-mesh is shifted to leave out the zone's centre, so states at a band's very edge aren't sampled; a negative barrier means that the Fermi level lies in the band, and its size is rough", "VASP supplied the band edges' small steps from the k-mesh to the true extrema, and the spin–orbit shift", "each face has one terminating atom for each of its outer atoms, and the search favoured arrangements that keep that layer on it under the contact"], "electron_barrier_eV": 3.21, "hole_barrier_eV": 2.09, "hse06_band_gap_eV": 5.3, "interface_energy_J_per_m2": 2.52, "interface_energy_with_no_reservoir_J_per_m2": 2.76, "values_are": "means over the cells", "cells_without_a_result": 0, "barrier_standard_error_eV": 0.13, "barrier_standard_error_is": "from the difference between a cell's two interfaces", "chemical_potentials_against_the_elements_eV": {"C": 0.0, "Ti": -0.6, "Ge": -0.3}, "cells": [{"contact_face": "(111)", "contact_strains_percent": [3.1, 0.8], "area_angstrom2": 50.7, "formula": "C152Ge26N16Ti16", "electron_barrier_eV": 3.19, "hole_barrier_eV": 2.11, "interface_energy_J_per_m2": 2.39, "rough_electron_barriers_at_the_semiconductors_upper_and_lower_faces_from_the_field_in_its_middle_eV": [3.32, 3.06], "k_mesh": [6, 4, 1], "largest_force_eV_per_angstrom": 0.251, "relaxation_settled": true, "thickest_mixed_layer_angstrom": 0.0, "contact_atoms": 42, "contact_atoms_over_3.6_angstrom_from_the_semiconductors": 30, "structure_from_the_learned_potential": {"lattice_angstrom": [[-5.035, 0.0, 0.0], [-2.518, -10.071, 0.0], [0.065, -0.747, 32.593]], "species": ["Ge", "Ge", "Ge", "Ge", "Ge", "Ge", "Ti", "Ti", "Ge", "Ge", "Ti", "Ti", "N", "N", "N", "N", "N", "N", "N", "N", "C", "C", "C", "C", "C", "C", "C", "C", "C", "C", "C", "C", "C", "C", "C", "C", "C", "C", "C", "C", "C", "C", "C", "C", "C", "C", "C", "C", "C", "C", "C", "C", "C", "C", "C", "C", "C", "C", "C", "C", "C", "C", "C", "C", "C", "C", "C", "C", "C", "C", "C", "C", "C", "C", "C", "C", "C", "C", "C", "C", "C", "C", "C", "C", "C", "C", "C", "C", "C", "C", "C", "C", "C", "C", "C", "C", "C", "C", "C", "C", "C", "C", "C", "C", "C", "C", "C", "C", "C", "C", "C", "C", "C", "C", "C", "C", "C", "C", "C", "C", "C", "C", "C", "C", "C", "C", "C", "C", "C", "C", "C", "C", "C", "C", "C", "C", "C", "C", "C", "C", "C", "C", "C", "C", "C", "C", "C", "C", "C", "C", "C", "C", "C", "C", "C", "C", "C", "C", "C", "C", "C", "C", "C", "C", "C", "C", "C", "C", "C", "C", "C", "C", "N", "N", "N", "N", "N", "N", "N", "N", "Ti", "Ti", "Ti", "Ge", "Ge", "Ti", "Ge", "Ge", "Ge", "Ge", "Ge", "Ge", "Ti", "Ti", "Ti", "Ti", "Ge", "Ge", "Ge", "Ge", "Ge", "Ge", "Ge", "Ge", "Ti", "Ti", "Ti", "Ti", "Ge", "Ge"], "cartesian_positions_angstrom": [[-5.471, -2.67, -11.918], [-2.17, -7.536, -11.886], [-2.984, -10.072, -11.684], [-2.102, -4.985, -11.604], [-4.798, -6.583, -10.762], [-2.727, -1.51, -10.641], [-6.214, -8.89, -9.889], [-3.839, -3.828, -9.857], [-3.733, -8.765, -9.437], [-1.317, -3.715, -9.402], [-2.457, -6.333, -9.173], [-5.038, -1.268, -9.13], [-3.73, -5.03, -8.023], [-6.334, -10.042, -8.002], [-6.31, -7.579, -8.012], [-3.836, -2.544, -7.997], [-1.285, -5.064, -7.944], [-3.752, -10.09, -7.935], [-1.259, -2.489, -7.899], [-3.734, -7.523, -7.918], [-2.532, -0.021, -7.166], [-5.026, -5.061, -7.17], [-5.039, -7.531, -7.16], [-2.55, -2.489, -7.139], [-2.526, -5.01, -7.098], [-7.553, -10.044, -7.093], [-5.042, -2.533, -7.084], [-2.509, -7.573, -7.086], [-5.034, -8.811, -6.256], [-5.032, -6.297, -6.242], [-2.535, -1.251, -6.242], [-2.532, -3.758, -6.228], [-5.033, -3.789, -6.228], [-5.027, -1.26, -6.2], [-2.517, -6.29, -6.209], [-2.512, -8.808, -6.198], [-3.786, -8.81, -5.346], [-3.782, -3.786, -5.336], [-1.272, -3.775, -5.344], [-3.776, -6.295, -5.339], [-3.765, -1.25, -5.326], [-6.289, -8.808, -5.342], [-1.263, -1.259, -5.346], [-6.292, -6.289, -5.345], [-3.784, -10.066, -4.461], [-3.774, -5.042, -4.444], [-3.78, -7.551, -4.45], [-1.262, -5.031, -4.451], [-1.258, -2.516, -4.45], [-3.777, 0.001, -4.442], [-6.287, -7.55, -4.454], [-3.774, -2.518, -4.446], [-5.036, -10.071, -3.561], [-5.036, -7.553, -3.561], [-5.036, -5.036, -3.561], [-2.518, -10.071, -3.561], [-2.518, -7.553, -3.561], [-2.518, -5.036, -3.561], [-2.518, -2.518, -3.561], [-5.036, -2.518, -3.561], [-5.036, -8.812, -2.67], [-5.036, -6.294, -2.67], [-5.036, -3.777, -2.67], [-2.518, -8.812, -2.67], [-2.518, -6.294, -2.67], [-2.518, -3.777, -2.67], [-2.518, -1.259, -2.67], [-5.036, -1.259, -2.67], [-1.259, -1.259, -1.78], [-3.777, -8.812, -1.78], [-3.777, -6.294, -1.78], [-3.777, -1.259, -1.78], [-6.294, -8.812, -1.78], [-6.294, -6.294, -1.78], [-1.259, -3.777, -1.78], [-3.777, -3.777, -1.78], [-3.777, -10.071, -0.89], [-3.777, -7.553, -0.89], [-3.777, -5.036, -0.89], [-3.777, 0.0, -0.89], [-6.294, -7.553, -0.89], [-6.294, -5.036, -0.89], [-1.259, -2.518, -0.89], [-3.777, -2.518, -0.89], [-5.036, -2.518, 0.0], [-2.518, -10.071, 0.0], [-2.518, -7.553, 0.0], [-2.518, -2.518, 0.0], [-5.036, -10.071, 0.0], [-5.036, -7.553, 0.0], [-5.036, -5.036, 0.0], [-2.518, -5.036, 0.0], [-5.036, -1.259, 0.89], [-2.518, -8.812, 0.89], [-2.518, -6.294, 0.89], [-2.518, -1.259, 0.89], [-5.036, -8.812, 0.89], [-5.036, -6.294, 0.89], [-5.036, -3.777, 0.89], [-2.518, -3.777, 0.89], [-3.777, -3.777, 1.78], [-3.777, -1.259, 1.78], [-6.294, -8.812, 1.78], [-1.259, -3.777, 1.78], [-1.259, -1.259, 1.78], [-3.777, -8.812, 1.78], [-3.777, -6.294, 1.78], [-6.294, -6.294, 1.78], [-3.777, -2.518, 2.67], [-6.294, -10.071, 2.67], [-6.294, -7.553, 2.67], [-1.259, -2.518, 2.67], [-3.777, -10.071, 2.67], [-3.777, -7.553, 2.67], [-3.777, -5.036, 2.67], [-1.259, -5.036, 2.67], [-2.518, -5.036, 3.561], [-2.518, -2.518, 3.561], [-5.036, -10.071, 3.561], [-5.036, -5.036, 3.561], [-5.036, -2.518, 3.561], [-2.518, -10.071, 3.561], [-2.518, -7.553, 3.561], [-5.036, -7.553, 3.561], [-2.522, -3.777, 4.435], [-5.039, -3.774, 4.435], [-5.036, -6.297, 4.445], [-2.514, -6.298, 4.446], [-2.519, -8.815, 4.452], [-5.034, -8.816, 4.455], [-5.034, -1.255, 4.458], [-2.519, -1.251, 4.456], [-3.781, -3.772, 5.318], [-1.264, -3.783, 5.319], [-3.776, -6.294, 5.328], [-6.292, -6.297, 5.335], [-6.296, -8.814, 5.34], [-3.774, -1.258, 5.354], [-3.774, -8.815, 5.352], [-1.259, -1.255, 5.357], [-3.776, -5.021, 6.198], [-6.298, -5.032, 6.208], [-1.265, -2.534, 6.213], [-3.776, -2.526, 6.224], [-3.778, -7.558, 6.23], [-6.294, -7.563, 6.225], [-3.777, 0.009, 6.247], [-3.773, -10.061, 6.272], [-2.527, -5.015, 7.086], [-5.029, -5.029, 7.082], [-5.044, -2.534, 7.094], [-2.518, -2.526, 7.107], [-2.512, -7.551, 7.112], [-5.044, -7.556, 7.118], [-5.057, -10.065, 7.163], [-5.006, 0.007, 7.17], [-2.529, -6.27, 7.939], [-5.04, -6.278, 7.949], [-5.033, -3.786, 7.988], [-2.521, -3.774, 8.0], [-2.529, -1.275, 8.014], [-5.024, -1.301, 8.0], [-2.497, -8.776, 8.073], [-5.043, -8.791, 8.072], [-6.332, -6.179, 8.805], [-3.762, -6.313, 8.842], [-1.274, -1.275, 8.866], [-3.756, -1.458, 8.872], [-1.236, -3.74, 8.907], [-3.784, -3.838, 8.924], [-3.777, -8.801, 8.912], [-6.272, -8.613, 9.074], [-1.268, -4.972, 9.672], [-3.785, -5.11, 9.682], [-6.322, -7.281, 9.697], [-1.226, -0.027, 9.698], [-3.718, -2.639, 9.721], [-3.786, -7.54, 9.754], [-1.226, -2.468, 9.756], [-6.361, -9.317, 10.36], [-4.638, -1.087, 10.67], [-5.121, -6.127, 10.852], [-2.52, -7.894, 11.341], [-4.792, -9.986, 11.397], [-2.618, -5.15, 11.4], [-2.179, -2.629, 11.572], [-4.523, -2.274, 12.983], [-5.628, -7.325, 13.111], [-5.702, -4.566, 13.18], [-7.05, -9.671, 13.364], [-1.985, -1.518, 14.161], [-3.128, -6.58, 14.067], [-4.38, -8.978, 14.633], [-3.137, -3.896, 14.592], [-5.632, -5.848, 15.538], [-4.417, -0.856, 15.6], [-5.666, -3.18, 15.729], [-6.946, -8.202, 15.824], [-1.873, -0.277, 16.831], [-3.124, -5.304, 16.761], [-3.164, -2.596, 17.172], [-4.406, -7.636, 17.102], [-6.932, -9.536, 18.106], [-5.75, -4.498, 18.046], [-1.864, -6.894, 18.441], [-0.528, -1.866, 18.448], [-2.958, -3.811, 19.52], [-4.46, -8.829, 19.434], [-2.994, -1.148, 19.683], [-4.364, -6.174, 19.493]]}, "structure_relaxed_in_r2scan": {"lattice_angstrom": [[-5.035, 0.0, 0.0], [-2.518, -10.071, 0.0], [-0.019, -0.922, 32.49]], "species": ["Ge", "Ge", "Ge", "Ge", "Ge", "Ge", "Ti", "Ti", "Ge", "Ge", "Ti", "Ti", "N", "N", "N", "N", "N", "N", "N", "N", "C", "C", "C", "C", "C", "C", "C", "C", "C", "C", "C", "C", "C", "C", "C", "C", "C", "C", "C", "C", "C", "C", "C", "C", "C", "C", "C", "C", "C", "C", "C", "C", "C", "C", "C", "C", "C", "C", "C", "C", "C", "C", "C", "C", "C", "C", "C", "C", "C", "C", "C", "C", "C", "C", "C", "C", "C", "C", "C", "C", "C", "C", "C", "C", "C", "C", "C", "C", "C", "C", "C", "C", "C", "C", "C", "C", "C", "C", "C", "C", "C", "C", "C", "C", "C", "C", "C", "C", "C", "C", "C", "C", "C", "C", "C", "C", "C", "C", "C", "C", "C", "C", "C", "C", "C", "C", "C", "C", "C", "C", "C", "C", "C", "C", "C", "C", "C", "C", "C", "C", "C", "C", "C", "C", "C", "C", "C", "C", "C", "C", "C", "C", "C", "C", "C", "C", "C", "C", "C", "C", "C", "C", "C", "C", "C", "C", "C", "C", "C", "C", "C", "C", "N", "N", "N", "N", "N", "N", "N", "N", "Ti", "Ti", "Ti", "Ge", "Ge", "Ti", "Ge", "Ge", "Ge", "Ge", "Ge", "Ge", "Ti", "Ti", "Ti", "Ti", "Ge", "Ge", "Ge", "Ge", "Ge", "Ge", "Ge", "Ge", "Ti", "Ti", "Ti", "Ti", "Ge", "Ge"], "cartesian_positions_angstrom": [[-5.489, -2.505, -11.899], [-2.158, -7.414, -11.847], [-2.968, -9.937, -11.743], [-2.081, -4.881, -11.653], [-4.696, -6.602, -10.799], [-2.819, -1.524, -10.742], [-6.195, -8.871, -9.933], [-3.857, -3.797, -9.93], [-3.753, -8.8, -9.389], [-1.31, -3.723, -9.378], [-2.505, -6.32, -9.177], [-4.939, -1.262, -9.144], [-3.743, -5.037, -8.024], [-6.319, -10.078, -8.004], [-6.312, -7.566, -8.017], [-3.815, -2.523, -8.004], [-1.272, -5.06, -7.952], [-3.733, -10.098, -7.934], [-1.253, -2.478, -7.915], [-3.726, -7.526, -7.918], [-2.522, -0.02, -7.158], [-5.019, -5.069, -7.162], [-5.036, -7.529, -7.16], [-2.536, -2.482, -7.142], [-2.519, -5.008, -7.109], [-7.539, -10.052, -7.081], [-5.037, -2.549, -7.083], [-2.497, -7.575, -7.084], [-5.036, -8.81, -6.265], [-5.035, -6.298, -6.245], [-2.534, -1.252, -6.238], [-2.531, -3.758, -6.236], [-5.034, -3.802, -6.234], [-5.026, -1.264, -6.204], [-2.508, -6.286, -6.214], [-2.507, -8.813, -6.197], [-3.78, -8.814, -5.344], [-3.782, -3.779, -5.339], [-1.261, -3.779, -5.347], [-3.774, -6.299, -5.343], [-3.774, -1.256, -5.328], [-6.284, -8.812, -5.34], [-1.263, -1.258, -5.339], [-6.288, -6.288, -5.335], [-3.781, -10.07, -4.451], [-3.776, -5.038, -4.453], [-3.782, -7.556, -4.453], [-1.261, -5.032, -4.45], [-1.258, -2.52, -4.453], [-3.771, 0.003, -4.447], [-6.287, -7.555, -4.452], [-3.78, -2.519, -4.447], [-5.036, -10.071, -3.561], [-5.036, -7.553, -3.561], [-5.036, -5.036, -3.561], [-2.518, -10.071, -3.561], [-2.518, -7.553, -3.561], [-2.518, -5.036, -3.561], [-2.518, -2.518, -3.561], [-5.036, -2.518, -3.561], [-5.036, -8.812, -2.67], [-5.036, -6.294, -2.67], [-5.036, -3.777, -2.67], [-2.518, -8.812, -2.67], [-2.518, -6.294, -2.67], [-2.518, -3.777, -2.67], [-2.518, -1.259, -2.67], [-5.036, -1.259, -2.67], [-1.259, -1.259, -1.78], [-3.777, -8.812, -1.78], [-3.777, -6.294, -1.78], [-3.777, -1.259, -1.78], [-6.294, -8.812, -1.78], [-6.294, -6.294, -1.78], [-1.259, -3.777, -1.78], [-3.777, -3.777, -1.78], [-3.777, -10.071, -0.89], [-3.777, -7.553, -0.89], [-3.777, -5.036, -0.89], [-3.777, 0.0, -0.89], [-6.294, -7.553, -0.89], [-6.294, -5.036, -0.89], [-1.259, -2.518, -0.89], [-3.777, -2.518, -0.89], [-5.036, -2.518, 0.0], [-2.518, -10.071, 0.0], [-2.518, -7.553, 0.0], [-2.518, -2.518, 0.0], [-5.036, -10.071, 0.0], [-5.036, -7.553, 0.0], [-5.036, -5.036, 0.0], [-2.518, -5.036, 0.0], [-5.036, -1.259, 0.89], [-2.518, -8.812, 0.89], [-2.518, -6.294, 0.89], [-2.518, -1.259, 0.89], [-5.036, -8.812, 0.89], [-5.036, -6.294, 0.89], [-5.036, -3.777, 0.89], [-2.518, -3.777, 0.89], [-3.777, -3.777, 1.78], [-3.777, -1.259, 1.78], [-6.294, -8.812, 1.78], [-1.259, -3.777, 1.78], [-1.259, -1.259, 1.78], [-3.777, -8.812, 1.78], [-3.777, -6.294, 1.78], [-6.294, -6.294, 1.78], [-3.777, -2.518, 2.67], [-6.294, -10.071, 2.67], [-6.294, -7.553, 2.67], [-1.259, -2.518, 2.67], [-3.777, -10.071, 2.67], [-3.777, -7.553, 2.67], [-3.777, -5.036, 2.67], [-1.259, -5.036, 2.67], [-2.518, -5.036, 3.561], [-2.518, -2.518, 3.561], [-5.036, -10.071, 3.561], [-5.036, -5.036, 3.561], [-5.036, -2.518, 3.561], [-2.518, -10.071, 3.561], [-2.518, -7.553, 3.561], [-5.036, -7.553, 3.561], [-2.523, -3.775, 4.439], [-5.037, -3.776, 4.439], [-5.033, -6.297, 4.449], [-2.515, -6.298, 4.45], [-2.52, -8.815, 4.459], [-5.036, -8.816, 4.455], [-5.033, -1.253, 4.456], [-2.517, -1.254, 4.457], [-3.781, -3.774, 5.325], [-1.263, -3.781, 5.32], [-3.774, -6.3, 5.341], [-6.291, -6.296, 5.339], [-6.293, -8.813, 5.348], [-3.775, -1.258, 5.351], [-3.779, -8.821, 5.355], [-1.256, -1.261, 5.352], [-3.78, -5.023, 6.208], [-6.298, -5.03, 6.212], [-1.262, -2.535, 6.214], [-3.777, -2.524, 6.222], [-3.775, -7.566, 6.236], [-6.295, -7.56, 6.233], [-3.774, 0.006, 6.251], [-3.776, -10.071, 6.268], [-2.525, -5.019, 7.093], [-5.035, -5.027, 7.096], [-5.042, -2.528, 7.098], [-2.516, -2.53, 7.107], [-2.512, -7.553, 7.125], [-5.041, -7.559, 7.127], [-5.054, -10.068, 7.162], [-5.01, 0.0, 7.166], [-2.532, -6.27, 7.952], [-5.044, -6.28, 7.963], [-5.029, -3.776, 8.0], [-2.515, -3.777, 8.011], [-2.542, -1.28, 8.013], [-5.03, -1.3, 8.007], [-2.497, -8.787, 8.08], [-5.045, -8.801, 8.078], [-6.337, -6.181, 8.822], [-3.766, -6.302, 8.854], [-1.289, -1.268, 8.869], [-3.754, -1.464, 8.881], [-1.23, -3.738, 8.911], [-3.782, -3.832, 8.924], [-3.778, -8.802, 8.925], [-6.276, -8.628, 9.07], [-1.262, -4.975, 9.69], [-3.809, -5.097, 9.697], [-6.331, -7.304, 9.704], [-1.24, -0.025, 9.713], [-3.707, -2.639, 9.735], [-3.798, -7.527, 9.767], [-1.208, -2.458, 9.757], [-6.382, -9.335, 10.346], [-4.631, -1.094, 10.662], [-5.145, -6.169, 10.844], [-2.499, -7.913, 11.343], [-4.823, -9.997, 11.427], [-2.688, -5.167, 11.427], [-2.188, -2.671, 11.509], [-4.53, -2.257, 12.967], [-5.752, -7.218, 13.13], [-5.604, -4.572, 13.133], [-7.03, -9.696, 13.303], [-1.965, -1.6, 14.115], [-3.184, -6.626, 14.048], [-4.452, -9.042, 14.427], [-3.192, -3.97, 14.495], [-5.717, -5.911, 15.484], [-4.492, -0.938, 15.494], [-5.748, -3.249, 15.722], [-7.035, -8.28, 15.753], [-1.968, -0.3, 16.7], [-3.214, -5.328, 16.712], [-3.191, -2.648, 17.058], [-4.492, -7.68, 17.001], [-7.025, -9.618, 18.016], [-5.75, -4.586, 17.993], [-1.944, -6.971, 18.34], [-0.614, -1.942, 18.309], [-3.089, -3.926, 19.369], [-4.526, -8.945, 19.288], [-3.065, -1.26, 19.545], [-4.481, -6.288, 19.464]]}}, {"contact_face": "(111)", "contact_strains_percent": [4.2, -0.2], "area_angstrom2": 50.7, "formula": "C144Ge28N16Ti16", "electron_barrier_eV": 3.23, "hole_barrier_eV": 2.06, "interface_energy_J_per_m2": 2.65, "rough_electron_barriers_at_the_semiconductors_upper_and_lower_faces_from_the_field_in_its_middle_eV": [3.01, 3.46], "k_mesh": [6, 4, 1], "largest_force_eV_per_angstrom": 0.273, "relaxation_settled": true, "thickest_mixed_layer_angstrom": 0.0, "contact_atoms": 44, "contact_atoms_over_3.6_angstrom_from_the_semiconductors": 32, "structure_from_the_learned_potential": {"lattice_angstrom": [[-5.035, 0.0, 0.0], [-2.518, -10.071, 0.0], [1.176, 0.319, 32.26]], "species": ["Ge", "Ge", "Ge", "Ge", "Ge", "Ge", "Ti", "Ti", "Ge", "Ge", "Ti", "Ti", "N", "N", "N", "N", "N", "N", "N", "N", "C", "C", "C", "C", "C", "C", "C", "C", "C", "C", "C", "C", "C", "C", "C", "C", "C", "C", "C", "C", "C", "C", "C", "C", "C", "C", "C", "C", "C", "C", "C", "C", "C", "C", "C", "C", "C", "C", "C", "C", "C", "C", "C", "C", "C", "C", "C", "C", "C", "C", "C", "C", "C", "C", "C", "C", "C", "C", "C", "C", "C", "C", "C", "C", "C", "C", "C", "C", "C", "C", "C", "C", "C", "C", "C", "C", "C", "C", "C", "C", "C", "C", "C", "C", "C", "C", "C", "C", "C", "C", "C", "C", "C", "C", "C", "C", "C", "C", "C", "C", "C", "C", "C", "C", "C", "C", "C", "C", "C", "C", "C", "C", "C", "C", "C", "C", "C", "C", "C", "C", "C", "C", "C", "C", "C", "C", "C", "C", "C", "C", "C", "C", "C", "C", "C", "C", "C", "C", "C", "C", "C", "C", "C", "C", "N", "N", "N", "N", "N", "N", "N", "N", "Ti", "Ti", "Ge", "Ge", "Ti", "Ti", "Ge", "Ge", "Ge", "Ge", "Ge", "Ge", "Ge", "Ge", "Ti", "Ti", "Ti", "Ti", "Ge", "Ge", "Ge", "Ge", "Ge", "Ge", "Ge", "Ge", "Ti", "Ti", "Ti", "Ti", "Ge", "Ge"], "cartesian_positions_angstrom": [[-1.659, -0.268, -12.914], [-3.12, -4.806, -12.772], [-5.658, -4.671, -12.634], [-6.724, -9.415, -12.436], [-4.67, -7.083, -11.848], [-5.224, -2.308, -11.497], [-2.554, -1.32, -10.71], [-2.29, -6.442, -10.54], [-2.383, -3.802, -10.318], [-4.961, -8.891, -10.292], [-4.896, -4.943, -10.104], [-7.313, -9.991, -9.804], [-6.481, -8.053, -9.458], [-3.699, -6.28, -8.885], [-1.277, -1.204, -8.88], [-3.764, -1.394, -8.834], [-6.254, -5.993, -8.835], [-3.744, -3.859, -8.783], [-3.79, -8.855, -8.781], [-1.177, -3.726, -8.781], [-6.284, -7.339, -8.191], [-3.77, -7.538, -8.045], [-3.78, -2.591, -8.019], [-1.226, -2.482, -8.024], [-3.806, -0.21, -7.998], [-3.723, -5.062, -7.959], [-1.314, -0.037, -7.961], [-1.253, -4.911, -7.937], [-5.042, -7.527, -7.196], [-2.499, -7.516, -7.187], [-2.565, -0.019, -7.123], [-2.518, -2.518, -7.107], [-5.049, -0.049, -7.105], [-5.029, -2.525, -7.099], [-5.01, -5.011, -7.073], [-2.495, -5.014, -7.057], [-2.493, -8.804, -6.274], [-5.069, -8.803, -6.272], [-5.038, -6.297, -6.241], [-2.496, -6.293, -6.238], [-2.533, -1.263, -6.218], [-5.02, -3.768, -6.202], [-2.522, -3.757, -6.196], [-5.046, -1.274, -6.204], [-3.779, -8.802, -5.379], [-6.3, -8.793, -5.352], [-3.764, -6.299, -5.353], [-6.292, -6.307, -5.343], [-1.269, -1.264, -5.324], [-3.779, -3.764, -5.306], [-1.249, -3.775, -5.325], [-3.78, -1.257, -5.324], [-1.265, 0.005, -4.456], [-3.768, -7.553, -4.462], [-6.291, -10.062, -4.455], [-3.777, -5.034, -4.446], [-6.296, -7.545, -4.448], [-6.293, -5.041, -4.451], [-1.259, -2.521, -4.44], [-3.778, -2.511, -4.437], [-5.036, -10.071, -3.561], [-5.036, -7.553, -3.561], [-5.036, -5.036, -3.561], [-2.518, -10.071, -3.561], [-2.518, -7.553, -3.561], [-2.518, -5.036, -3.561], [-2.518, -2.518, -3.561], [-5.036, -2.518, -3.561], [-5.036, -8.812, -2.67], [-5.036, -6.294, -2.67], [-5.036, -3.777, -2.67], [-2.518, -8.812, -2.67], [-2.518, -6.294, -2.67], [-2.518, -3.777, -2.67], [-2.518, -1.259, -2.67], [-5.036, -1.259, -2.67], [-1.259, -1.259, -1.78], [-3.777, -8.812, -1.78], [-3.777, -6.294, -1.78], [-3.777, -1.259, -1.78], [-6.294, -8.812, -1.78], [-6.294, -6.294, -1.78], [-1.259, -3.777, -1.78], [-3.777, -3.777, -1.78], [-3.777, -10.071, -0.89], [-3.777, -7.553, -0.89], [-3.777, -5.036, -0.89], [-3.777, 0.0, -0.89], [-6.294, -7.553, -0.89], [-6.294, -5.036, -0.89], [-1.259, -2.518, -0.89], [-3.777, -2.518, -0.89], [-5.036, -2.518, 0.0], [-2.518, -10.071, 0.0], [-2.518, -7.553, 0.0], [-2.518, -2.518, 0.0], [-5.036, -10.071, 0.0], [-5.036, -7.553, 0.0], [-5.036, -5.036, 0.0], [-2.518, -5.036, 0.0], [-5.036, -1.259, 0.89], [-2.518, -8.812, 0.89], [-2.518, -6.294, 0.89], [-2.518, -1.259, 0.89], [-5.036, -8.812, 0.89], [-5.036, -6.294, 0.89], [-5.036, -3.777, 0.89], [-2.518, -3.777, 0.89], [-3.777, -3.777, 1.78], [-3.777, -1.259, 1.78], [-6.294, -8.812, 1.78], [-1.259, -3.777, 1.78], [-1.259, -1.259, 1.78], [-3.777, -8.812, 1.78], [-3.777, -6.294, 1.78], [-6.294, -6.294, 1.78], [-3.777, -2.518, 2.67], [-6.294, -10.071, 2.67], [-6.294, -7.553, 2.67], [-1.259, -2.518, 2.67], [-3.777, -10.071, 2.67], [-3.777, -7.553, 2.67], [-3.777, -5.036, 2.67], [-1.259, -5.036, 2.67], [-2.518, -5.036, 3.561], [-2.518, -2.518, 3.561], [-5.036, -10.071, 3.561], [-5.036, -5.036, 3.561], [-5.036, -2.518, 3.561], [-2.518, -10.071, 3.561], [-2.518, -7.553, 3.561], [-5.036, -7.553, 3.561], [-2.517, -6.297, 4.451], [-2.518, -3.774, 4.445], [-2.521, -8.81, 4.447], [-5.036, -6.287, 4.446], [-5.031, -8.814, 4.448], [-5.035, -3.758, 4.45], [-2.515, -1.269, 4.464], [-5.04, -1.263, 4.462], [-3.771, -8.798, 5.35], [-6.294, -6.295, 5.344], [-1.264, -3.773, 5.333], [-1.256, -1.263, 5.35], [-3.777, -3.77, 5.334], [-3.777, -6.294, 5.347], [-6.297, -8.807, 5.338], [-3.78, -1.271, 5.348], [-3.786, -5.021, 6.201], [-3.768, -10.066, 6.214], [-1.267, -5.016, 6.21], [-6.292, -10.067, 6.216], [-6.303, -7.557, 6.244], [-3.784, -7.55, 6.256], [-1.261, -2.528, 6.261], [-3.777, -2.532, 6.261], [-5.023, -5.016, 7.089], [-5.004, -10.058, 7.095], [-2.554, -5.02, 7.094], [-2.527, -10.062, 7.107], [-5.062, -7.554, 7.154], [-2.5, -7.552, 7.167], [-5.039, -2.544, 7.173], [-2.527, -2.527, 7.184], [-5.086, -6.255, 7.907], [-2.515, -6.254, 7.941], [-2.517, -1.23, 7.965], [-4.995, -1.244, 7.958], [-4.997, -8.814, 7.992], [-5.033, -3.82, 8.022], [-2.554, -3.799, 8.02], [-2.501, -8.832, 8.012], [-6.223, -9.977, 9.128], [-1.319, -5.051, 9.174], [-1.219, -1.106, 9.408], [-3.862, -6.278, 9.424], [-3.913, -3.722, 9.884], [-3.599, -8.73, 9.924], [-5.982, -7.716, 10.672], [-1.464, -2.97, 10.848], [-4.435, -0.825, 11.507], [-5.493, -5.327, 11.793], [-2.994, -5.443, 11.828], [-4.503, -9.92, 12.018], [-3.093, -3.042, 12.933], [-7.0, -8.017, 12.984], [-0.574, -2.326, 13.288], [-4.462, -7.378, 13.203], [-1.833, -5.41, 14.2], [-3.128, -0.412, 14.211], [-4.374, -4.75, 14.53], [-3.121, -9.859, 14.51], [-1.817, -2.793, 15.53], [-5.617, -7.824, 15.48], [-4.33, -2.042, 15.87], [-3.102, -7.046, 15.821], [-1.806, -0.03, 16.837], [-5.59, -5.103, 16.842], [-6.837, -9.46, 17.158], [-3.099, -4.421, 17.142], [-0.496, -2.464, 18.11], [-4.368, -7.563, 18.022], [-2.992, -1.82, 18.43], [-1.857, -6.869, 18.384]]}, "structure_relaxed_in_r2scan": {"lattice_angstrom": [[-5.035, 0.0, 0.0], [-2.518, -10.071, 0.0], [0.94, 0.29, 32.238]], "species": ["Ge", "Ge", "Ge", "Ge", "Ge", "Ge", "Ti", "Ti", "Ge", "Ge", "Ti", "Ti", "N", "N", "N", "N", "N", "N", "N", "N", "C", "C", "C", "C", "C", "C", "C", "C", "C", "C", "C", "C", "C", "C", "C", "C", "C", "C", "C", "C", "C", "C", "C", "C", "C", "C", "C", "C", "C", "C", "C", "C", "C", "C", "C", "C", "C", "C", "C", "C", "C", "C", "C", "C", "C", "C", "C", "C", "C", "C", "C", "C", "C", "C", "C", "C", "C", "C", "C", "C", "C", "C", "C", "C", "C", "C", "C", "C", "C", "C", "C", "C", "C", "C", "C", "C", "C", "C", "C", "C", "C", "C", "C", "C", "C", "C", "C", "C", "C", "C", "C", "C", "C", "C", "C", "C", "C", "C", "C", "C", "C", "C", "C", "C", "C", "C", "C", "C", "C", "C", "C", "C", "C", "C", "C", "C", "C", "C", "C", "C", "C", "C", "C", "C", "C", "C", "C", "C", "C", "C", "C", "C", "C", "C", "C", "C", "C", "C", "C", "C", "C", "C", "C", "C", "N", "N", "N", "N", "N", "N", "N", "N", "Ti", "Ti", "Ge", "Ge", "Ti", "Ti", "Ge", "Ge", "Ge", "Ge", "Ge", "Ge", "Ge", "Ge", "Ti", "Ti", "Ti", "Ti", "Ge", "Ge", "Ge", "Ge", "Ge", "Ge", "Ge", "Ge", "Ti", "Ti", "Ti", "Ti", "Ge", "Ge"], "cartesian_positions_angstrom": [[-1.667, -0.139, -12.892], [-2.901, -4.76, -12.821], [-5.458, -4.6, -12.588], [-6.739, -9.36, -12.466], [-4.609, -7.085, -11.811], [-5.262, -2.218, -11.582], [-2.579, -1.329, -10.754], [-2.242, -6.465, -10.578], [-2.42, -3.784, -10.287], [-4.965, -8.882, -10.271], [-4.902, -5.014, -10.04], [-7.287, -9.995, -9.802], [-6.483, -8.071, -9.456], [-3.711, -6.275, -8.885], [-1.261, -1.186, -8.888], [-3.754, -1.386, -8.843], [-6.249, -6.028, -8.825], [-3.756, -3.848, -8.794], [-3.782, -8.84, -8.792], [-1.192, -3.734, -8.789], [-6.296, -7.36, -8.186], [-3.766, -7.533, -8.039], [-3.789, -2.576, -8.026], [-1.225, -2.469, -8.033], [-3.797, -0.202, -8.006], [-3.726, -5.052, -7.952], [-1.316, -0.018, -7.961], [-1.251, -4.928, -7.933], [-5.045, -7.534, -7.196], [-2.499, -7.517, -7.185], [-2.565, -0.018, -7.126], [-2.51, -2.524, -7.128], [-5.047, -0.046, -7.112], [-5.033, -2.522, -7.109], [-5.016, -5.021, -7.068], [-2.5, -5.018, -7.059], [-2.496, -8.809, -6.28], [-5.062, -8.804, -6.276], [-5.039, -6.298, -6.234], [-2.504, -6.295, -6.223], [-2.528, -1.271, -6.229], [-5.023, -3.769, -6.202], [-2.514, -3.765, -6.205], [-5.048, -1.274, -6.212], [-3.778, -8.814, -5.38], [-6.296, -8.811, -5.359], [-3.774, -6.306, -5.34], [-6.289, -6.303, -5.332], [-1.268, -1.273, -5.335], [-3.771, -3.758, -5.318], [-1.255, -3.77, -5.324], [-3.781, -1.265, -5.338], [-1.26, -0.004, -4.462], [-3.776, -7.564, -4.462], [-6.294, -10.076, -4.455], [-3.775, -5.034, -4.451], [-6.294, -7.56, -4.454], [-6.293, -5.034, -4.447], [-1.26, -2.518, -4.439], [-3.777, -2.509, -4.437], [-5.036, -10.071, -3.561], [-5.036, -7.553, -3.561], [-5.036, -5.036, -3.561], [-2.518, -10.071, -3.561], [-2.518, -7.553, -3.561], [-2.518, -5.036, -3.561], [-2.518, -2.518, -3.561], [-5.036, -2.518, -3.561], [-5.036, -8.812, -2.67], [-5.036, -6.294, -2.67], [-5.036, -3.777, -2.67], [-2.518, -8.812, -2.67], [-2.518, -6.294, -2.67], [-2.518, -3.777, -2.67], [-2.518, -1.259, -2.67], [-5.036, -1.259, -2.67], [-1.259, -1.259, -1.78], [-3.777, -8.812, -1.78], [-3.777, -6.294, -1.78], [-3.777, -1.259, -1.78], [-6.294, -8.812, -1.78], [-6.294, -6.294, -1.78], [-1.259, -3.777, -1.78], [-3.777, -3.777, -1.78], [-3.777, -10.071, -0.89], [-3.777, -7.553, -0.89], [-3.777, -5.036, -0.89], [-3.777, 0.0, -0.89], [-6.294, -7.553, -0.89], [-6.294, -5.036, -0.89], [-1.259, -2.518, -0.89], [-3.777, -2.518, -0.89], [-5.036, -2.518, 0.0], [-2.518, -10.071, 0.0], [-2.518, -7.553, 0.0], [-2.518, -2.518, 0.0], [-5.036, -10.071, 0.0], [-5.036, -7.553, 0.0], [-5.036, -5.036, 0.0], [-2.518, -5.036, 0.0], [-5.036, -1.259, 0.89], [-2.518, -8.812, 0.89], [-2.518, -6.294, 0.89], [-2.518, -1.259, 0.89], [-5.036, -8.812, 0.89], [-5.036, -6.294, 0.89], [-5.036, -3.777, 0.89], [-2.518, -3.777, 0.89], [-3.777, -3.777, 1.78], [-3.777, -1.259, 1.78], [-6.294, -8.812, 1.78], [-1.259, -3.777, 1.78], [-1.259, -1.259, 1.78], [-3.777, -8.812, 1.78], [-3.777, -6.294, 1.78], [-6.294, -6.294, 1.78], [-3.777, -2.518, 2.67], [-6.294, -10.071, 2.67], [-6.294, -7.553, 2.67], [-1.259, -2.518, 2.67], [-3.777, -10.071, 2.67], [-3.777, -7.553, 2.67], [-3.777, -5.036, 2.67], [-1.259, -5.036, 2.67], [-2.518, -5.036, 3.561], [-2.518, -2.518, 3.561], [-5.036, -10.071, 3.561], [-5.036, -5.036, 3.561], [-5.036, -2.518, 3.561], [-2.518, -10.071, 3.561], [-2.518, -7.553, 3.561], [-5.036, -7.553, 3.561], [-2.519, -6.299, 4.45], [-2.519, -3.77, 4.448], [-2.518, -8.808, 4.448], [-5.035, -6.299, 4.45], [-5.034, -8.808, 4.449], [-5.037, -3.77, 4.449], [-2.517, -1.265, 4.456], [-5.035, -1.266, 4.455], [-3.773, -8.804, 5.341], [-6.295, -6.297, 5.34], [-1.262, -3.77, 5.341], [-1.258, -1.265, 5.347], [-3.778, -3.772, 5.337], [-3.775, -6.3, 5.343], [-6.294, -8.809, 5.336], [-3.776, -1.266, 5.351], [-3.782, -5.03, 6.199], [-3.77, -10.066, 6.204], [-1.264, -5.023, 6.211], [-6.291, -10.064, 6.216], [-6.292, -7.56, 6.24], [-3.772, -7.557, 6.258], [-1.263, -2.522, 6.261], [-3.78, -2.533, 6.26], [-5.021, -5.031, 7.087], [-5.003, -10.057, 7.09], [-2.55, -5.023, 7.089], [-2.533, -10.065, 7.098], [-5.052, -7.56, 7.148], [-2.488, -7.559, 7.156], [-5.039, -2.537, 7.165], [-2.528, -2.532, 7.173], [-5.072, -6.267, 7.917], [-2.502, -6.26, 7.935], [-2.526, -1.227, 7.958], [-5.008, -1.24, 7.956], [-4.997, -8.823, 7.99], [-5.044, -3.82, 8.012], [-2.56, -3.805, 8.017], [-2.5, -8.835, 8.005], [-6.234, -9.937, 9.146], [-1.306, -4.994, 9.172], [-1.229, -1.104, 9.411], [-3.819, -6.304, 9.387], [-3.919, -3.756, 9.897], [-3.568, -8.725, 9.97], [-5.932, -7.812, 10.757], [-1.463, -2.961, 10.867], [-4.377, -0.823, 11.543], [-5.599, -5.437, 11.734], [-3.1, -5.412, 11.857], [-4.438, -9.957, 12.039], [-3.132, -3.032, 12.932], [-7.041, -8.071, 13.008], [-0.636, -2.281, 13.298], [-4.503, -7.365, 13.238], [-1.905, -5.452, 14.204], [-3.216, -0.421, 14.179], [-4.444, -4.725, 14.545], [-3.194, -9.812, 14.565], [-1.907, -2.756, 15.524], [-5.697, -7.808, 15.508], [-4.427, -2.032, 15.862], [-3.181, -7.076, 15.837], [-1.935, -0.061, 16.799], [-5.703, -5.125, 16.814], [-6.959, -9.442, 17.167], [-3.216, -4.366, 17.142], [-0.618, -2.454, 18.091], [-4.495, -7.578, 18.02], [-3.117, -1.766, 18.424], [-2.006, -6.853, 18.438]]}}], "notes_on_the_results": {"notes": ["the search could add or remove atoms at the chemical potentials given, as if from a reservoir, and the interface energy includes what that gained; had the two crystals been their only source, with pure elements left over, the same cells would give 2.76 J/m², or less if those elements reacted in turn"]}, "run_times": ["structure search with the learned potential PET-MAD, 3 runs (199 to 210 atoms): 1,614 to 1,995 s each on 16 vCPUs (AMD EPYC).", "r²SCAN relaxation in our DFT code, 2 runs (204 to 210 atoms): 523 to 1,150 s each on 16 vCPUs (Intel Xeon).", "r²SCAN single point in our DFT code, 2 runs (204 to 210 atoms): 1,251 to 1,712 s each on 16 vCPUs (Intel Xeon)."]}